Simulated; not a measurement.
{"formula": "CaMgAgZn2", "space_group": "Imm2", "property": "electric field gradients and quadrupole couplings", "method": {"name": "r²SCAN", "program": "dft", "known_error": "In our tests on 74 crystals, 83 quadrupole couplings of various elements lay typically 10% from the measured ones, and within 25% four times in five, though small ones can be far off."}, "notes": ["The gradients are for atoms at rest. Vzz is the tensor's principal value of largest size. A coupling is the size of eQVzz/h, for the isotope's tabulated quadrupole moment Q (Stone, IAEA, INDC(NDS)-0833, 2021). A site's number counts its element's sites in the structure's order."], "caution": "Some of these results are doubtful; see the notes after them.", "structure": {"cell": {"a": 4.191, "b": 4.118, "c": 12.054}, "sites": [["Ca", "2a", 0, 0, 0], ["Mg", "2b", 0, 0.5, 0.2525], ["Ag", "2a", 0, 0, 0.6102], ["Zn", "2a", 0, 0, 0.3966], ["Zn", "2b", 0, 0.5, 0.7633]], "relaxed_in": "r²SCAN", "starting_structure": "a calculated one from the Alexandria database"}, "values": {"sites": {"Ca": {"Vzz_1e21_V_per_m2": 1.65, "asymmetry": 0.09, "isotope": "43Ca", "quadrupole_coupling_size_MHz": 1.63, "highest_NQR_line_MHz": 0.348}, "Mg": {"Vzz_1e21_V_per_m2": -0.37, "asymmetry": 0.8, "isotope": "25Mg", "quadrupole_coupling_size_MHz": 1.78, "highest_NQR_line_MHz": 0.487}, "Ag": {"Vzz_1e21_V_per_m2": -6.56, "asymmetry": 0.49}, "Zn1": {"Vzz_1e21_V_per_m2": -3.12, "asymmetry": 0.59, "Vzz_axis": "along c (towards a neighbouring Ag)", "isotope": "67Zn", "quadrupole_coupling_size_MHz": 9.21, "highest_NQR_line_MHz": 2.61}, "Zn2": {"Vzz_1e21_V_per_m2": 1.18, "asymmetry": 0.92, "Vzz_axis": "along b", "isotope": "67Zn", "quadrupole_coupling_size_MHz": 3.48, "highest_NQR_line_MHz": 0.932}}}, "ground_state": {"method": "r²SCAN", "program": "dft", "energy_above_hull_meV_per_atom": 70, "magnetic_order": "none"}, "notes_on_the_results": {"notes": ["At Ca, Mg and Ag, a coarser mesh of k-points may change the gradient by up to a quarter, or by 0.04 × 10²¹ V/m² where it is small.", "Where the asymmetry is near 1, Vzz's sign and axis say little."]}, "run_times": {"this_property": ["r²SCAN single point with electric field gradients (5 atoms, 3,840 k-points): 21 s on 16 vCPUs (AMD EPYC).", "r²SCAN single point with electric field gradients (5 atoms, 1,920 k-points): 36 s on 4 vCPUs (AMD EPYC).", "Together these used 8.0 vCPU-minutes."]}}